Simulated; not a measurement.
{"formula": "Sr6ZnNb2O12", "space_group": "C2/m", "property": "band gap under pressure", "method": {"name": "r²SCAN, from cells of slightly less and more volume with the shape and atoms relaxed, at 0 K", "program": "dft", "known_error": "In our tests of r²SCAN on nine mostly stiff crystals without moments, the gap's dE/d ln V was on average 1.0 eV from the measured one and its dE/dP 7 meV per GPa, though a soft crystal's error per GPa can be many times that."}, "notes": ["The remaining notes are on the crystal's structure and ground state.", "The gap in r²SCAN is typically 20 to 30% too narrow, by our tests."], "caution": "Some of these results are doubtful; see the notes after them.", "structure": {"cell": {"a": 16.893, "b": 5.642, "c": 6.949, "beta": 113.91}, "sites": [["Sr", "4i", 0.1093, 0, 0.7089], ["Sr", "4i", 0.2039, 0, 0.2942], ["Sr", "4i", 0.4505, 0, 0.7092], ["Zn", "2a", 0, 0, 0], ["Nb", "4i", 0.3358, 0, 0.0017], ["O", "4e", 0.25, 0.25, 0], ["O", "4i", 0.0574, 0, 0.3376], ["O", "4i", 0.2807, 0, 0.6826], ["O", "4i", 0.3864, 0, 0.317], ["O", "8j", 0.086, 0.2566, 0.0009]], "relaxed_in": "r²SCAN", "starting_structure": "a guess, made by putting other elements into another crystal's structure, and relaxing or resizing it with learned potentials"}, "values": {"gap_slope_with_pressure_meV_per_GPa": -16.8, "gap_slope_with_log_volume_eV": 2.07, "least_direct_gap_slope_with_log_volume_eV": null, "hydrostatic_bulk_modulus_GPa": 123}, "ground_state": {"method": "r²SCAN", "program": "dft", "energy_above_hull_meV_per_atom": 0, "band_gap_eV": 2.54, "magnetic_order": "none"}, "notes_on_the_results": {"notes": ["With 2% less and more volume (steps of 0.02 in ln V), and the shape and atoms relaxed, the pressure changes by +2.58 and −2.34 GPa, which is a bulk modulus of 123 GPa. Each 1% of volume changes a by 0.37%, b by 0.36% and c by 0.29%, and the angles too.", "The r²SCAN gap changes by −42 meV when squeezed and by +41 meV when stretched, so dE/d ln V is 2.07 eV and dE/dP is −16.8 meV per GPa.", "The least direct gap is given no slope, since the cell folds the bands of a smaller one.", "Its elastic constants didn't settle whether the structure is mechanically stable, and these results are for it with its symmetry kept."]}, "run_times": {"this_property": ["r²SCAN relaxation in a fixed cell, 7 runs (21 atoms, 144 k-points): from 13 s (3 steps) to 28 s (5 steps) on 16 vCPUs, summing to 2.6 min.", "r²SCAN single point with band energies, 3 runs (21 atoms, 32 k-points, bands at 49 k-points): 8 to 12 s each on 16 vCPUs, summing to 28 s.", "Together these used 49 vCPU-minutes."]}}